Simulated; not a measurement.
{"formula": "CaY2S4", "space_group": "Pnma", "property": "point defect", "of": {"defect": "Y on Ca's site"}, "method": {"name": "DD-RSH-CAM supercell at one k-point, with the atoms held where r²SCAN left them after a search in PBEsol, and corrected for its size", "program": "VASP 6.6.1, with our DFT code for the band gap and the permittivities, and pydefect 0.10.1 for the correction"}, "notes": ["Charges from +1 to −1 were calculated, in a supercell of 84 atoms whose images lie 11.7 Å apart. There, at one mean-value k-point, away from Γ, VASP relaxed ten defect structures with PBEsol, and then, with r²SCAN, the best at each charge that the defect held. A relaxation stops, often at its first step in the second functional, once it is predicted to gain under 4 meV more in the first or 8 meV in the second, and that gain is counted. One that runs out of steps may have up to 50 meV left. The size correction (after Kumagai and Oba) uses a static permittivity of 14.3 to 15.5 by axis.", "The remaining notes are on the crystal's structure and ground state.", "The gap in r²SCAN is typically 20 to 30% too narrow, by our tests."], "caution": "Some of these results are doubtful; see the notes after them.", "values": {"stable_charges": null, "transition_levels": null}, "structure": {"cell": {"a": 12.997, "b": 3.898, "c": 13.133}, "sites": [["Ca", "4c", 0.1298, 0.25, 0.0819], ["Y", "4c", 0.3541, 0.25, 0.2967], ["Y", "4c", 0.3917, 0.25, 0.9168], ["S", "4c", 0.0288, 0.25, 0.8824], ["S", "4c", 0.2442, 0.25, 0.4744], ["S", "4c", 0.2821, 0.25, 0.737], ["S", "4c", 0.4672, 0.25, 0.1173]], "relaxed_in": "r²SCAN", "starting_structure": "a calculated one from the Materials Project"}, "ground_state": {"method": "r²SCAN", "program": "our DFT code", "energy_above_hull_meV_per_atom": 0, "magnetic_order": "none"}, "notes_on_the_results": {"notes": ["VASP then ran DD-RSH-CAM on two of the defect's structures and on the perfect cell, with the atoms held. Those are the states that were stable in r²SCAN or might become so, and the hybrid hasn't tested any other charge. The valence-band top is the perfect cell's highest level, moved by r²SCAN's step from its k-point to the true top, and the gap of 3.0 eV is DD-RSH-CAM's by our DFT code. DD-RSH-CAM's share of exact exchange falls from 100% at short range to 18% at long range, which is the inverse of the crystal's electronic permittivity, and is half way between at 0.4 Å.", "Its levels in DD-RSH-CAM aren't settled, since at a charge of 0 a carrier has a wide orbital, which in so small a cell gains up to 0.3 eV too much by exchange with itself.", "Counting from the valence-band top, the study from r²SCAN's energies, in HSE06's gap of 2.5 eV, has (+1/0) shallow, about 0.032 eV from the conduction-band bottom by a hydrogen-like model.", "These further numbers aren't settled. By DD-RSH-CAM's own states, at +1 and 0, (+1/0) lies 0.10 eV below the conduction-band bottom. The energy of so spread an electron depends on the cell. At its one k-point, the perfect crystal's lowest empty level lies 0.38 eV above the conduction-band bottom, and the electron gains up to 0.26 eV by exchange with itself.", "The remaining notes are on the crystal's structure and ground state.", "Learned potentials relaxed some other structures of this formula and put them higher, and DFT didn't calculate them, so one may still be lower."], "on_the_method": {"known_error": "This sort of defect wasn't checked systematically, but donors' levels deeper than 0.1 eV were 0.4 eV from measured ones on average, and anion vacancies' 0.2 eV."}}, "run_times": {"this_property": ["Our DFT code, r²SCAN DFPT permittivity and Born charges with their ground state (28 atoms, 24 k-points, further k-points of its own for the field's response): 6 s on one H100 GPU.", "Our DFT code, RPA@r²SCAN dielectric matrix at one q-point with its ground state (28 atoms, 2 k-points, 2,775 empty bands, 100 eV screening cutoff): 3.7 min on 16 vCPUs (AMD EPYC).", "Our DFT code, DD-RSH-CAM single point (28 atoms, 24 k-points): 3.8 min on 32 vCPUs (AMD EPYC).", "Our DFT code, r²SCAN single point (28 atoms, 20 k-points): 20 s on 4 vCPUs (AMD EPYC).", "Our DFT code, HSE06 single point (28 atoms, 24 k-points): 3.9 min on 32 vCPUs (AMD EPYC).", "Our DFT code, r²SCAN single point with band energies (28 atoms, 32 k-points, bands at 4 k-points): 10 s on 16 vCPUs (AMD EPYC).", "Our DFT code, r²SCAN DFPT Γ-point phonons, permittivity and Born charges with their ground state (28 atoms, 24 k-points, further k-points of its own for the field's response): 3.6 min on 16 vCPUs (AMD EPYC).", "pydefect, finite-size charge corrections, 10 runs: 2 to 3 s each on 4 vCPUs, summing to 21 s.", "Its runs, timed or not, include those on the perfect crystal, and the semilocal search for the defect's structures."]}}